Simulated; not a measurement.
{"formula": "CaS", "space_group": "Fm-3m", "property": "Seebeck coefficient against doping and temperature", "of": {"carriers": "electrons"}, "method": {"name": "Boltzmann equation at a constant relaxation time, on r²SCAN's bands with spin–orbit coupling", "program": "The DFT code and BoltzTraP2 26.3.1"}, "notes": ["BoltzTraP2 interpolated the bands from 108 k-points that symmetry leaves distinct, and misses further points near the edges by about 1 meV.", "Each mass is that of one parabolic band with as many electrons and the same conductivity or Seebeck coefficient.", "While one sign of carrier conducts, the coefficient depends on how the relaxation time changes with energy, and not on its length. The second set of values has scattering in proportion to the density of states, which in doped crystals missed measurements by more, nearly always falling short, and sometimes had the wrong sign.", "The highest power factor is sought among the dopings of 10¹⁷ to 10²¹ per cm³ that give the coefficient the carriers' own sign, and leave the Fermi level within 0.5 eV of the gap.", "Doping only moves the Fermi level in the static crystal's bands, which is crude at 10²¹ per cm³. Phonon drag and polarons are left out, and whether the crystal can be so doped or so heated isn't calculated.", "The remaining notes are on the crystal's structure and ground state.", "The gap in r²SCAN is typically 20 to 30% too narrow, by our tests."], "caution": "Some of these results are doubtful; see the notes after them.", "structure": {"cell": {"a": 5.696}, "sites": [["Ca", "4a", 0, 0, 0], ["S", "4b", 0.5, 0.5, 0.5]], "relaxed_in": "r²SCAN", "starting_structure": "a measured one from the Crystallography Open Database"}, "values": {"net_doping_per_cm3": [1e+18, 1e+19, 1e+20, 1e+21], "seebeck_coefficient_microvolt_per_K": {"300 K": [-502, -306, -130, -33], "600 K": [-592, -395, -205, -65], "900 K": [-646, -448, -254, -94]}, "seebeck_coefficient_with_scattering_by_density_of_states_microvolt_per_K": {"300 K": [-453, -260, -95, -19], "600 K": [-544, -348, -163, -40], "900 K": [-597, -399, -208, -61]}, "conductivity_over_relaxation_time_1e18_per_ohm_m_s": {"300 K": [0.065, 0.65, 6.5, 59], "600 K": [0.064, 0.64, 6.3, 59], "900 K": [0.062, 0.62, 6.2, 58]}, "fermi_level_above_the_conduction_band_bottom_eV": {"300 K": [-0.09, -0.02, 0.06, 0.32], "600 K": [-0.23, -0.11, 0.03, 0.32], "900 K": [-0.39, -0.21, -0.01, 0.3]}, "conductivity_mass_in_electron_masses": {"300 K": [0.43, 0.43, 0.44, 0.47], "600 K": [0.44, 0.44, 0.45, 0.48], "900 K": [0.45, 0.45, 0.45, 0.48]}, "seebeck_mass_in_electron_masses": {"300 K": [1.1, 1.1, 1.1, 1.1], "600 K": [1.1, 1.1, 1.1, 1.1], "900 K": [1.1, 1.1, 1.1, 1.1]}, "highest_power_factor_over_relaxation_time_1e10_W_per_m_K2_s": {"300 K": 11, "600 K": 30, "900 K": 54}, "doping_at_that_power_factor_per_cm3": {"300 K": 1e+20, "600 K": 3e+20, "900 K": 5e+20}, "seebeck_coefficient_at_that_power_factor_microvolt_per_K": {"300 K": -130, "600 K": -131, "900 K": -134}, "gap_of_these_bands_eV": 2.77}, "ground_state": {"method": "r²SCAN", "program": "dft", "energy_above_hull_meV_per_atom": 0, "magnetic_order": "none"}, "notes_on_the_results": {"notes": ["The bands have a gap of 2.77 eV, against a gap of 2.80 eV without spin–orbit coupling.", "Within 0.3 eV of their bottom, the conduction bands have minima at X (3 valleys). Valleys with a barrier of under 15 meV between them count as one."], "on_the_method": {"known_error": "In our only tests with gaps over 1 eV in r²SCAN, on three oxides and TiCoSb, whose gaps reach 2.2 eV, it fell short of all 14 measured coefficients, typically by a third."}}, "run_times": {"this_property": ["r²SCAN+SOC single point with band energies, 3 runs (2 atoms, 6×6×6 k-mesh): from 4 s (bands at 35 k-points) to 7 s (bands at 71 k-points) on 4 vCPUs (AMD EPYC), summing to 16 s.", "BoltzTraP2, band interpolation and Boltzmann transport (2 atoms, 4 bands, 108 irreducible k-points): 7 s on 4 vCPUs (AMD EPYC).", "BoltzTraP2, band interpolation and search for valleys (2 atoms, 4 bands, 108 irreducible k-points): 5 s on 4 vCPUs (AMD EPYC).", "Together these used 1.9 vCPU-minutes."]}}